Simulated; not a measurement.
{"formula": "Ba2CoO4", "space_group": "Cmcm", "property": "refractive index and optical absorption", "method": {"name": "r²SCAN+U by independent particles, moved to HSE06's gap, without excitons, local fields, phonons or spin–orbit coupling", "program": "dft", "known_error": "We have no test on magnets, and in our tests on 54 other crystals with direct gaps over 1.2 eV, it missed the refractive index measured below the gap by 3% on average."}, "notes": ["In a magnet one shift for all transitions is crude, and those within an ion's own shell, which colour many such crystals, are missing.", "The onsets share the error of HSE06's gap. In our tests on 44 magnetic insulators of 3d metals, HSE06 missed the measured gap, mostly an edge of absorption, by 0.7 eV on average, and was usually too wide.", "The remaining notes are on the crystal's structure and ground state.", "In our tests on oxides, the gap in r²SCAN with a U missed measured ones by 0.5 eV on average, and was about as often too wide as too narrow.", "r²SCAN+U can choose the wrong magnetic order, or give one to a crystal that really has none."], "caution": "Some of these results are doubtful; see the notes after them.", "structure": {"cell": {"a": 8.078, "b": 11.848, "c": 5.703}, "sites": [["Ba", "8g", 0.2428, 0.1413, 0.25], ["Co", "4c", 0, 0.8574, 0.25], ["O", "8f", 0, 0.2386, 0.5049], ["O", "8g", 0.1943, 0.9277, 0.25]], "relaxed_in": "r²SCAN+U (U = 2.3 eV on Co)", "starting_structure": "a calculated one from the Alexandria database"}, "values": {"refractive_index_at_long_wavelengths": 1.92, "electronic_permittivity": 3.67, "refractive_index_at_589_nm": 1.99, "refractive_index_at_589_nm_by_polarisation": {"along a": 2.02, "along b": 1.97, "along c": 2.0}, "birefringence_at_long_wavelengths": 0.045, "birefringence_at_589_nm": 0.055, "abbe_number": 14, "onset_of_direct_absorption_at_1_per_μm_eV": 3.27, "onset_above_band_gap_eV": 0.13, "onset_of_direct_absorption_at_10_per_μm_eV": 3.82, "direct_absorption_at_589_nm_per_μm": 0, "efficiency_of_an_ideal_solar_cell_0.5_μm_thick_by_direct_absorption_percent": 2.5}, "ground_state": {"method": "r²SCAN+U", "program": "dft", "energy_above_hull_meV_per_atom": 122, "magnetic_order": "antiferromagnetic"}, "notes_on_the_results": {"notes": ["Every transition is moved up by 1.30 eV, which makes the least direct gap 3.14 eV, as in HSE06. That is also its band gap.", "The transition across r²SCAN+U's least direct gap is forbidden or nearly so: its Kane energy 2|p|²/m is under 0.01 eV. No transition at that point up to 3.0 eV higher has a mean Kane energy of 1 eV.", "Some polarisation reaches 1 per μm at 3.21 eV, and at 3.36 eV all of them do, a spread of 0.15 eV. By axis, it is first reached at 3.27 eV along a, 3.36 eV along b and 3.21 eV along c.", "Up to 10 eV, the mean ε₂, smoothed by 0.1 eV, has peaks of 3.9 at 4.0 eV, 2.5 at 4.7 eV and 3.4 at 7.0 eV.", "Sunlight (AM1.5G) offers 1.2 mA/cm² above the band gap of 3.14 eV, of which a film 500 nm thick on a mirror, with no reflection at its front, absorbs 0.9. With only the radiative loss of a perfect absorber with that gap, a film's efficiency would be 2.5%.", "The order of its spins splits polarisations that the given structure makes alike, so the spread of the onsets is unsure, and the birefringence may owe something to that order.", "The remaining notes are on the crystal's structure and ground state.", "The crystal lies 122 meV per atom above another structure of this formula, one from the Materials Project in space group P2_1/c."]}, "run_times": {"this_property": ["HSE06 single point with band energies (28 atoms, 18 k-points, bands at 4 k-points, spin-polarised): 75 s on 16 vCPUs (Intel Xeon).", "r²SCAN+U single point with independent-particle optics (28 atoms, 96 k-points, 48-point k-mesh for the optics, 288 bands, k·p interpolation between the k-points, spin-polarised): 97 s on 16 vCPUs (AMD EPYC).", "r²SCAN+U single point with independent-particle optics (28 atoms, 96 k-points, 1 k-point for the optics, 105 empty bands, spin-polarised): 1.9 min on 16 vCPUs (Intel Xeon).", "Together these used 75 vCPU-minutes."]}}